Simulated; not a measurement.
{"formula": "Fe4Al13", "space_group": "C2/m", "property": "relaxed structure and ground state", "method": {"name": "revPBE+D3", "program": "dft", "in_general": "The crystal is relaxed with density functional theory in a plane-wave PAW code, using revPBE+D3, with spin. That is revPBE, a GGA functional, with the D3(BJ) correction for dispersion forces. DFT starts from a learned potential's guess (PET-MAD or PET-OMat) where that lies near the starting structure, and from the starting structure too where the guess goes far. A few collinear magnetic orders are tried wherever a moment survives, and the relaxation keeps the starting symmetry unless such an order lowers it. All this is at 0 K, for perfectly ordered crystals, without zero-point energy, spin–orbit coupling or a Hubbard U."}, "structure": {"cell": {"a": 15.215, "b": 7.884, "c": 12.218, "beta": 107.69}, "sites": [["Fe", "4i", 0.0978, 0, 0.5157], ["Fe", "4i", 0.0984, 0, 0.8755], ["Fe", "4i", 0.4098, 0, 0.5127], ["Fe", "4i", 0.4154, 0, 0.1175], ["Fe", "8j", 0.1809, 0.2959, 0.2224], ["Al", "2a", 0, 0, 0], ["Al", "4h", 0, 0.2497, 0.5], ["Al", "4i", 0.0197, 0, 0.6702], ["Al", "4i", 0.1767, 0, 0.2189], ["Al", "4i", 0.1928, 0, 0.727], ["Al", "4i", 0.26, 0, 0.5428], ["Al", "4i", 0.2635, 0, 0.9624], ["Al", "4i", 0.4146, 0, 0.7126], ["Al", "4i", 0.4265, 0, 0.9201], ["Al", "4i", 0.434, 0, 0.3265], ["Al", "8j", 0.0085, 0.2324, 0.1702], ["Al", "8j", 0.1325, 0.2109, 0.3905], ["Al", "8j", 0.1372, 0.2176, 0.022], ["Al", "8j", 0.1785, 0.2822, 0.8345], ["Al", "8j", 0.1857, 0.2844, 0.6108]], "relaxed_in": "revPBE+D3", "starting_structure": "a calculated one from the Materials Project", "before_relaxation": {"space_group": "C2/m", "cell": {"a": 15.302, "b": 7.987, "c": 12.301, "beta": 107.75}, "sites": [["Fe", "4i", 0.0967, 0, 0.5145], ["Fe", "4i", 0.0979, 0, 0.8763], ["Fe", "4i", 0.4092, 0, 0.5121], ["Fe", "4i", 0.4154, 0, 0.118], ["Fe", "8j", 0.1806, 0.2944, 0.2231], ["Al", "2a", 0, 0, 0], ["Al", "4h", 0, 0.251, 0.5], ["Al", "4i", 0.0206, 0, 0.6709], ["Al", "4i", 0.1748, 0, 0.2184], ["Al", "4i", 0.1942, 0, 0.7283], ["Al", "4i", 0.2599, 0, 0.544], ["Al", "4i", 0.263, 0, 0.9627], ["Al", "4i", 0.4147, 0, 0.7135], ["Al", "4i", 0.426, 0, 0.9202], ["Al", "4i", 0.434, 0, 0.3266], ["Al", "8j", 0.0072, 0.2342, 0.1689], ["Al", "8j", 0.1318, 0.2133, 0.3906], ["Al", "8j", 0.1376, 0.2186, 0.0223], ["Al", "8j", 0.1778, 0.2797, 0.8352], ["Al", "8j", 0.1853, 0.2827, 0.6111]]}}, "values": {"volume_Å3_per_atom": 13.69, "density_g_per_cm3": 4.1, "formation_energy_eV_per_atom": -0.339, "band_gap_eV": 0.0, "magnetic_order": "none"}, "notes_on_the_results": {"notes": ["Relaxed Fe₄Al₁₃: space group C2/m, 51 atoms in the primitive cell, 13.69 Å³ per atom, 4.10 g/cm³", "Neighbours: Fe1 and Fe3 have 10 Al at 2.39 to 2.73 Å and 1 Fe at 2.86 to 2.88 Å. Fe2 has 10 Al at 2.40 to 2.66 Å. Fe4 has 11 Al at 2.42 to 2.78 Å. Fe5 has 9 Al at 2.33 to 2.56 Å. Al1 has 2 Fe at 2.44 Å and 10 Al (4 at 2.65, 4 at 2.74 and 2 at 3.16 Å) [distorted cuboctahedron]. Al2 has 4 Fe at 2.44 Å and 8 Al (4 at 2.75, 2 at 2.81 and 2 at 2.85 Å). Al3 has 3 Fe (2 at 2.43 and 1 at 2.52 Å) and 7 Al at 2.51 to 2.81 Å. Al4 has 2 Fe at 2.33 Å (177° apart) and 11 Al at 2.87 to 3.16 Å. Al5 has 4 Fe (2 at 2.44, 1 at 2.55 and 1 at 2.63 Å) and 7 Al at 2.51 to 2.75 Å. Al6 and Al7 have 2 Fe at 2.39 to 2.50 Å and 10 Al at 2.62 to 2.93 Å. Al8 has 4 Fe (1 at 2.42, 2 at 2.46 and 1 at 2.78 Å) and 7 Al (2 at 2.49, 2 at 2.60 and 3 at 2.62 Å). Al9 has 4 Fe (1 at 2.47, 2 at 2.56 and 1 at 2.58 Å) and 7 Al at 2.48 to 2.70 Å. Al10 has 3 Fe (1 at 2.41, 1 at 2.48 and 1 at 2.58 Å) and 7 Al at 2.49 to 2.85 Å. Al11 has 3 Fe (1 at 2.40, 1 at 2.51 and 1 at 2.55 Å) and 9 Al at 2.62 to 3.05 Å. Al12, Al14 and Al15 have 3 Fe at 2.42 to 2.73 Å and 9 Al at 2.60 to 3.02 Å. Al13 has 3 Fe (1 at 2.41, 1 at 2.42 and 1 at 2.77 Å) and 9 Al at 2.60 to 3.05 Å.", "Formation energy: −0.339 eV per atom, from ferromagnetic bcc Fe (space group Im-3m) and fcc Al (space group Fm-3m).", "Magnetism: no moments. No lower state came from starting with parallel or opposed spins.", "Band gap (revPBE+D3): none, so it is a metal. The density of states at the Fermi level, averaged over about 0.1 eV, is 0.33 per eV per atom."]}, "run_times": {"this_calculation": ["The learned potential PET-OMat, first guess at the structure, which DFT may not use (51 atoms): 12 s on 4 vCPUs (AMD EPYC).", "revPBE+D3 single point, 32 runs: from 9 s (51 atoms, 60 k-points, light settings) to 81 s (102 atoms, 32 k-points, spin-polarised, light settings) on 16 vCPUs, summing to 22 min.", "revPBE+D3 relaxation (51 atoms, 72 k-points, 5 steps): 47 s on 16 vCPUs (AMD EPYC).", "revPBE+D3 single point with band energies (51 atoms, 72 k-points, bands at 112 k-points): 46 s on 16 vCPUs (AMD EPYC).", "s-dftd3, D3 dispersion energies at several volumes (51 atoms): 2 s on 4 vCPUs (AMD EPYC).", "Together these used 6.4 vCPU-hours."]}}